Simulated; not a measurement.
{"formula": "Sr3OS2", "space_group": "C2/c", "property": "elastic stiffness", "method": {"name": "r²SCAN, from the stresses under strains of about 1% with the atoms relaxed, at 0 K", "program": "dft", "known_error": "In our tests of r²SCAN on semiconductors and insulators without moments, the bulk modulus was typically 6% from the measured one (167 crystals), and the shear modulus 4%, mostly too high (57)."}, "notes": ["The constants are the independent ones, in Voigt's notation, with x along a and y in the plane of a and b.", "The first three moduli are a polycrystal's, as Hill's means of Reuss's and Voigt's bounds, and they give the sound speeds and the Debye temperature. The hydrostatic bulk modulus is a single crystal's, in the limit of zero pressure. The minimum conductivity is Cahill's estimate of what vibrations alone would carry in the same solid fully disordered, at high temperature, and isn't the crystal's.", "An elastically stable crystal can still have unstable vibrations.", "The remaining notes are on the crystal's structure and ground state.", "The gap in r²SCAN is typically 20 to 30% too narrow, by our tests."], "values": {"bulk_modulus_GPa": 53.4, "shear_modulus_GPa": 34.2, "young_modulus_GPa": 84.6, "poisson_ratio": 0.24, "elastically_stable": true, "elastic_constants_GPa": {"C11": 116, "C12": 23.1, "C13": 41.4, "C22": 87.2, "C23": 22.3, "C33": 112, "C44": 31.1, "C55": 36.1, "C66": 29.2, "C15": 0.7, "C25": 0.5, "C35": 0.8, "C46": -0.6}, "density_g_per_cm3": 3.9, "hydrostatic_bulk_modulus_GPa": 52.4, "bulk_modulus_bounds_GPa": [52.4, 54.4], "shear_modulus_bounds_GPa": [33.9, 34.5], "universal_anisotropy_index": 0.13, "bulk_over_shear_modulus": 1.56, "young_moduli_along_x_y_z_GPa": [98.3, 80.6, 95.0], "linear_compressibilities_along_x_y_z_per_TPa": [4.95, 8.79, 5.35], "longitudinal_sound_speed_km_per_s": 5.04, "transverse_sound_speed_km_per_s": 2.96, "mean_sound_speed_km_per_s": 3.28, "debye_temperature_K": 337, "minimum_lattice_thermal_conductivity_W_per_m_K": 0.73}, "structure": {"cell": {"a": 12.861, "b": 5.972, "c": 8.011, "beta": 108.15}, "sites": [["Sr", "4e", 0, 0.0467, 0.25], ["Sr", "8f", 0.1464, 0.4998, 0.5733], ["O", "4e", 0, 0.4586, 0.25], ["S", "8f", 0.1709, 0.0008, 0.0854]], "relaxed_in": "r²SCAN", "starting_structure": "a calculated one from the Alexandria database"}, "ground_state": {"method": "r²SCAN", "program": "dft", "energy_above_hull_meV_per_atom": 114, "magnetic_order": "none"}, "run_times": {"this_property": ["r²SCAN relaxation in a fixed cell for the elastic constants, 9 runs (12 atoms, 72 k-points): from 9 s (2 steps) to 35 s (4 steps) on 16 vCPUs (Intel Xeon), summing to 2.5 min."]}}